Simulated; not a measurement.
{"material": "V₃Ir on InP(001)", "family": "metallic compounds on III–V and II–VI semiconductors", "design": {"semiconductor": "InP", "face": "(001)", "contact": "V3Ir"}, "name": "V₃Ir on InP(001)", "semiconductor": "InP", "semiconductor_face": "(001)", "contact": "V3Ir", "contact_structure": "relaxed from COD 1523683", "contact_space_group": "Pm-3n", "spin": "none, so any magnetic order is left out", "terminating_element": null, "segregated_element": null, "method": "Periodic cells of alternating semiconductor and contact, each with two interfaces and its own orientation of the contact, which takes the strain. The learned potential PET-MAD chose each cell's endings and arrangement. Our DFT code then relaxed all but the semiconductor's middle in r²SCAN (PAW, 480 eV). A barrier joins r²SCAN's Fermi level to the bulk's HSE06 band edges through the electrostatic potential in that middle, with spin–orbit coupling in the valence edge. It and the interface energy are means of the cell's two interfaces. The interface energy is against the bulk semiconductor and the strained contact, whose strain energy is the learned potential's, at the chemical potentials given, which are in the middle of any range that is left free, and against the pure element for any added atoms. That with no reservoir has each cell at the potentials that favour it least, of those that the two crystals allow. A relaxation has settled once its forces are under 0.12 eV/Å and the next step promises under 0.03 eV, or once they are under 0.35 eV/Å and two steps have gained under 0.03 eV.", "check_against_measurements": {"summary": "This method failed its comparison with measurements on such contacts. Against 47 published barriers of cleanly laid contacts on III–V crystals, nearly all pure metals and two on an antimony-covered face, it was 0.30 eV off (root mean square), and 0.19 eV too low on average. The difference between two contacts on one crystal was 0.22 eV off, which is worse than the 0.17 eV of predicting none, though the difference between two semiconductors under one metal did beat that. These compounds, the ordered alloys and interface energies are unchecked. So these values are this method's, and aren't known to be a real contact's.", "properties": {}}, "notes": ["with one cell, the barrier is that of the arrangement found, and another search could give a different one", "every interface is clean and at 0 K; the search lets the outer 3 to 4 Å of each crystal mix, which for a reactive metal can take up most or all of the contact, as that may be only 11 Å thick", "the search is short and can miss the lowest arrangement, and the barriers have no image lowering or band bending", "the k-mesh is shifted to leave out the zone's centre, so states at a band's very edge aren't sampled; a negative barrier means that the Fermi level lies in the band, and its size is rough", "VASP supplied the band edges' small steps from the k-mesh to the true extrema, and the spin–orbit shift"], "caution": "Some of these results are doubtful; see the notes after them.", "electron_barrier_eV": 0.13, "hole_barrier_eV": 1.2, "hse06_band_gap_eV": 1.34, "interface_energy_J_per_m2": 1.07, "interface_energy_with_no_reservoir_J_per_m2": 1.52, "values_are": "means over the cells", "cells_without_a_result": 0, "barrier_standard_error_eV": 0.14, "barrier_standard_error_is": "from the 0.14 eV by which such a contact's cells usually scatter", "chemical_potentials_against_the_elements_eV": {"In": -0.38, "P": -0.38, "V": -0.38, "Ir": -1.13}, "cells": [{"contact_face": "(100)", "contact_strains_percent": [-1.9, -1.9], "area_angstrom2": 87.1, "formula": "In40Ir19P46V64", "electron_barrier_eV": 0.13, "hole_barrier_eV": 1.2, "interface_energy_J_per_m2": 1.07, "k_mesh": [4, 4, 1], "largest_force_eV_per_angstrom": 0.149, "relaxation_settled": true, "thickest_mixed_layer_angstrom": 1.4, "contact_atoms": 83, "contact_atoms_over_3.6_angstrom_from_the_semiconductors": 47, "structure_from_the_learned_potential": {"lattice_angstrom": [[4.174, 8.349, 0.0], [-8.349, 4.174, 0.0], [-2.309, -0.411, 36.986]], "species": ["V", "V", "V", "V", "P", "V", "V", "V", "V", "V", "V", "V", "Ir", "Ir", "V", "Ir", "P", "V", "P", "V", "P", "P", "P", "In", "In", "In", "In", "In", "P", "P", "P", "P", "P", "In", "In", "In", "In", "In", "P", "P", "P", "P", "P", "In", "In", "In", "In", "In", "P", "P", "P", "P", "P", "In", "In", "In", "In", "In", "P", "P", "P", "P", "P", "In", "In", "In", "In", "In", "P", "P", "P", "P", "P", "In", "In", "In", "In", "In", "P", "P", "P", "P", "P", "In", "In", "In", "In", "In", "P", "P", "P", "P", "P", "In", "In", "In", "In", "In", "V", "V", "P", "P", "P", "P", "P", "V", "V", "V", "V", "V", "V", "Ir", "V", "V", "V", "Ir", "V", "V", "V", "Ir", "Ir", "V", "V", "V", "V", "V", "V", "V", "V", "Ir", "Ir", "Ir", "Ir", "V", "V", "V", "V", "V", "V", "V", "V", "Ir", "Ir", "Ir", "Ir", "V", "V", "V", "V", "V", "V", "V", "V", "V", "V", "V", "V", "V", "V", "V", "V", "Ir", "Ir", "Ir", "Ir", "V", "V", "V", "V"], "cartesian_positions_angstrom": [[-4.014, 7.894, -14.817], [-1.911, 1.661, -14.807], [0.239, 5.929, -14.746], [-6.083, 3.69, -14.692], [1.297, 8.001, -13.845], [-0.312, 9.889, -13.705], [3.784, 7.969, -13.672], [1.694, 3.787, -13.583], [-1.262, 7.747, -13.598], [-3.5, 3.709, -13.587], [-2.429, 5.851, -13.568], [0.687, 1.583, -13.544], [-2.965, 9.824, -13.503], [-0.911, 3.799, -13.448], [2.641, 5.849, -13.47], [-5.064, 5.843, -13.428], [-4.383, 8.033, -12.491], [-2.05, 1.51, -12.518], [0.081, 5.756, -12.408], [-6.008, 3.604, -12.406], [-4.012, 11.011, -11.708], [-4.048, 2.483, -11.594], [-0.166, 2.561, -11.555], [-2.39, 6.196, -10.784], [-6.033, 6.188, -10.712], [2.061, 6.116, -10.505], [-2.03, 10.431, -9.992], [-2.1, 2.194, -9.803], [-6.212, 8.227, -8.994], [-2.092, 8.169, -8.955], [2.044, 8.202, -8.863], [-6.261, 4.32, -8.809], [-2.094, 4.443, -8.77], [-0.052, 8.288, -7.377], [-4.185, 4.237, -7.311], [-4.175, 8.336, -7.444], [-0.025, -0.018, -7.366], [0.076, 4.174, -7.426], [-4.179, 2.07, -5.942], [-4.179, 6.318, -5.879], [-4.167, 10.404, -5.932], [-0.009, 2.092, -5.932], [0.015, 6.226, -5.902], [2.087, 6.262, -4.428], [-2.087, 2.087, -4.428], [-2.087, 6.262, -4.428], [-2.087, 10.436, -4.428], [-6.262, 6.262, -4.428], [2.087, 8.349, -2.952], [-2.087, 4.174, -2.952], [-2.087, 8.349, -2.952], [-6.262, 4.174, -2.952], [2.087, 4.174, -2.952], [-4.174, 8.349, -1.476], [0.0, 0.0, -1.476], [0.0, 4.174, -1.476], [0.0, 8.349, -1.476], [-4.174, 4.174, -1.476], [-4.174, 10.436, 0.0], [0.0, 2.087, 0.0], [0.0, 6.262, 0.0], [-4.174, 2.087, 0.0], [-4.174, 6.262, 0.0], [-2.087, 6.262, 1.476], [-2.087, 10.436, 1.476], [-6.262, 6.262, 1.476], [2.087, 6.262, 1.476], [-2.087, 2.087, 1.476], [-2.087, 8.349, 2.952], [-6.262, 4.174, 2.952], [2.087, 4.174, 2.952], [2.087, 8.349, 2.952], [-2.087, 4.174, 2.952], [0.0, 4.174, 4.428], [0.0, 8.349, 4.428], [-4.174, 4.174, 4.428], [-4.174, 8.349, 4.428], [0.0, 0.0, 4.428], [-0.103, 6.27, 5.893], [-4.12, 2.078, 5.927], [-4.128, 6.268, 5.929], [-4.188, 10.439, 5.925], [0.013, 2.076, 5.905], [-6.236, 6.242, 7.351], [1.99, 6.256, 7.289], [-2.018, 2.153, 7.447], [-2.097, 6.214, 7.516], [-2.062, 10.479, 7.363], [1.681, 4.176, 8.742], [-5.825, 4.206, 8.86], [2.188, 8.281, 8.848], [-2.226, 8.354, 8.945], [-2.082, 4.169, 9.085], [-0.022, 9.326, 9.806], [-3.802, 12.258, 9.996], [-4.654, 8.668, 10.13], [-0.109, 4.157, 10.766], [-3.969, 3.768, 10.93], [2.041, 8.187, 11.372], [-2.344, 8.171, 11.526], [-4.147, 6.592, 11.759], [-0.221, 7.188, 11.743], [-2.318, 10.49, 11.837], [-0.333, 1.592, 11.851], [2.285, 5.915, 11.911], [-0.136, 9.66, 12.545], [-2.145, 5.512, 12.581], [-6.243, 7.538, 12.653], [-4.22, 11.67, 12.67], [0.426, 5.364, 13.6], [1.476, 7.526, 13.746], [-3.202, 3.352, 13.728], [-0.588, 3.352, 13.723], [-1.706, 1.223, 13.767], [-4.73, 5.444, 13.818], [-7.305, 5.403, 13.781], [-5.813, 3.301, 13.845], [-3.704, 7.505, 13.926], [-2.684, 9.586, 13.962], [-1.113, 7.542, 13.922], [-5.212, 9.582, 13.988], [-2.128, 5.413, 14.967], [-6.324, 7.488, 14.979], [-0.05, 9.606, 15.018], [-4.232, 11.713, 15.067], [-6.3, 4.899, 16.221], [-2.136, 2.814, 16.15], [-4.213, 9.062, 16.322], [-0.031, 6.97, 16.223], [-2.127, 10.644, 16.259], [2.037, 8.545, 16.208], [-4.218, 6.454, 16.239], [-0.037, 4.378, 16.162], [-0.036, 1.764, 16.164], [-4.199, 3.846, 16.18], [2.049, 5.925, 16.225], [-2.12, 8.015, 16.282], [-4.218, 11.686, 17.414], [-0.03, 9.594, 17.399], [-6.313, 7.498, 17.414], [-2.119, 5.404, 17.395], [-7.354, 5.412, 18.628], [-3.166, 3.33, 18.606], [-5.265, 9.595, 18.647], [-1.074, 7.5, 18.616], [-5.778, 3.336, 18.625], [-1.6, 1.249, 18.608], [-3.693, 7.49, 18.64], [0.482, 5.406, 18.619], [-4.737, 5.413, 18.619], [-0.561, 3.335, 18.608], [-2.646, 9.596, 18.646], [1.534, 7.506, 18.625], [-4.217, 11.675, 19.865], [-0.029, 9.603, 19.8], [-6.312, 7.492, 19.81], [-2.122, 5.412, 19.809], [-6.319, 4.898, 21.062], [-2.138, 2.827, 21.072], [-4.232, 9.049, 21.017], [-0.016, 6.972, 21.002], [-2.129, 10.647, 20.998], [2.065, 8.564, 20.991], [-4.221, 6.452, 21.001], [-0.041, 4.371, 21.02], [-0.04, 1.758, 21.072], [-4.21, 3.868, 21.031], [2.066, 5.91, 21.077], [-2.122, 8.02, 20.995]]}, "structure_relaxed_in_r2scan": {"lattice_angstrom": [[4.174, 8.349, 0.0], [-8.349, 4.174, 0.0], [-2.287, -0.444, 36.982]], "species": ["V", "V", "V", "V", "P", "V", "V", "V", "V", "V", "V", "V", "Ir", "Ir", "V", "Ir", "P", "V", "P", "V", "P", "P", "P", "In", "In", "In", "In", "In", "P", "P", "P", "P", "P", "In", "In", "In", "In", "In", "P", "P", "P", "P", "P", "In", "In", "In", "In", "In", "P", "P", "P", "P", "P", "In", "In", "In", "In", "In", "P", "P", "P", "P", "P", "In", "In", "In", "In", "In", "P", "P", "P", "P", "P", "In", "In", "In", "In", "In", "P", "P", "P", "P", "P", "In", "In", "In", "In", "In", "P", "P", "P", "P", "P", "In", "In", "In", "In", "In", "V", "V", "P", "P", "P", "P", "P", "V", "V", "V", "V", "V", "V", "Ir", "V", "V", "V", "Ir", "V", "V", "V", "Ir", "Ir", "V", "V", "V", "V", "V", "V", "V", "V", "Ir", "Ir", "Ir", "Ir", "V", "V", "V", "V", "V", "V", "V", "V", "Ir", "Ir", "Ir", "Ir", "V", "V", "V", "V", "V", "V", "V", "V", "V", "V", "V", "V", "V", "V", "V", "V", "Ir", "Ir", "Ir", "Ir", "V", "V", "V", "V"], "cartesian_positions_angstrom": [[-4.032, 7.898, -14.849], [-1.921, 1.673, -14.81], [0.206, 5.944, -14.715], [-6.112, 3.718, -14.697], [1.246, 8.036, -13.815], [-0.319, 9.95, -13.7], [3.722, 7.99, -13.646], [1.713, 3.75, -13.556], [-1.319, 7.866, -13.614], [-3.48, 3.738, -13.561], [-2.499, 5.856, -13.53], [0.679, 1.632, -13.577], [-2.97, 9.874, -13.498], [-0.89, 3.822, -13.482], [2.64, 5.882, -13.472], [-5.097, 5.821, -13.38], [-4.334, 8.013, -12.527], [-2.076, 1.551, -12.501], [-0.002, 5.78, -12.404], [-5.988, 3.631, -12.429], [-3.993, 11.081, -11.674], [-4.073, 2.48, -11.548], [-0.174, 2.583, -11.574], [-2.313, 6.165, -10.742], [-6.098, 6.114, -10.701], [2.096, 6.066, -10.547], [-2.036, 10.435, -9.993], [-2.107, 2.181, -9.791], [-6.199, 8.192, -9.016], [-2.082, 8.174, -8.952], [2.061, 8.172, -8.886], [-6.258, 4.298, -8.766], [-2.084, 4.414, -8.732], [-0.028, 8.287, -7.396], [-4.182, 4.237, -7.283], [-4.168, 8.341, -7.455], [-0.032, -0.017, -7.358], [0.103, 4.17, -7.424], [-4.177, 2.062, -5.929], [-4.177, 6.329, -5.864], [-4.17, 10.402, -5.92], [-0.011, 2.094, -5.915], [0.018, 6.23, -5.898], [2.087, 6.262, -4.428], [-2.087, 2.087, -4.428], [-2.087, 6.262, -4.428], [-2.087, 10.436, -4.428], [-6.262, 6.262, -4.428], [2.087, 8.349, -2.952], [-2.087, 4.174, -2.952], [-2.087, 8.349, -2.952], [-6.262, 4.174, -2.952], [2.087, 4.174, -2.952], [-4.174, 8.349, -1.476], [0.0, 0.0, -1.476], [0.0, 4.174, -1.476], [0.0, 8.349, -1.476], [-4.174, 4.174, -1.476], [-4.174, 10.436, 0.0], [0.0, 2.087, 0.0], [0.0, 6.262, 0.0], [-4.174, 2.087, 0.0], [-4.174, 6.262, 0.0], [-2.087, 6.262, 1.476], [-2.087, 10.436, 1.476], [-6.262, 6.262, 1.476], [2.087, 6.262, 1.476], [-2.087, 2.087, 1.476], [-2.087, 8.349, 2.952], [-6.262, 4.174, 2.952], [2.087, 4.174, 2.952], [2.087, 8.349, 2.952], [-2.087, 4.174, 2.952], [0.0, 4.174, 4.428], [0.0, 8.349, 4.428], [-4.174, 4.174, 4.428], [-4.174, 8.349, 4.428], [0.0, 0.0, 4.428], [-0.097, 6.268, 5.884], [-4.113, 2.083, 5.922], [-4.127, 6.271, 5.926], [-4.2, 10.442, 5.911], [0.03, 2.078, 5.888], [-6.232, 6.242, 7.367], [1.986, 6.251, 7.308], [-1.99, 2.156, 7.437], [-2.09, 6.217, 7.516], [-2.075, 10.509, 7.34], [1.69, 4.17, 8.753], [-5.831, 4.206, 8.867], [2.209, 8.297, 8.84], [-2.17, 8.401, 8.881], [-2.078, 4.161, 9.078], [-0.004, 9.307, 9.804], [-3.796, 12.255, 10.021], [-4.636, 8.661, 10.128], [-0.114, 4.17, 10.772], [-3.898, 3.709, 10.94], [2.058, 8.204, 11.397], [-2.346, 8.134, 11.458], [-4.171, 6.577, 11.738], [-0.237, 7.194, 11.742], [-2.311, 10.438, 11.81], [-0.278, 1.603, 11.846], [2.253, 5.883, 11.936], [-0.091, 9.636, 12.546], [-2.152, 5.502, 12.615], [-6.274, 7.561, 12.668], [-4.2, 11.65, 12.696], [0.424, 5.353, 13.592], [1.486, 7.514, 13.744], [-3.186, 3.354, 13.718], [-0.596, 3.328, 13.698], [-1.7, 1.219, 13.733], [-4.746, 5.434, 13.84], [-7.311, 5.391, 13.802], [-5.794, 3.279, 13.866], [-3.722, 7.496, 13.917], [-2.675, 9.548, 13.946], [-1.098, 7.533, 13.911], [-5.222, 9.583, 14.004], [-2.125, 5.432, 14.982], [-6.326, 7.503, 15.007], [-0.034, 9.604, 15.022], [-4.231, 11.701, 15.079], [-6.295, 4.89, 16.21], [-2.146, 2.825, 16.124], [-4.216, 9.058, 16.317], [-0.039, 6.972, 16.201], [-2.12, 10.634, 16.265], [2.039, 8.556, 16.204], [-4.215, 6.444, 16.248], [-0.056, 4.368, 16.164], [-0.02, 1.753, 16.136], [-4.196, 3.847, 16.178], [2.046, 5.916, 16.229], [-2.106, 8.013, 16.271], [-4.219, 11.685, 17.422], [-0.03, 9.59, 17.411], [-6.316, 7.487, 17.415], [-2.121, 5.411, 17.404], [-7.351, 5.402, 18.62], [-3.166, 3.33, 18.602], [-5.26, 9.585, 18.649], [-1.073, 7.494, 18.615], [-5.782, 3.32, 18.638], [-1.601, 1.238, 18.616], [-3.698, 7.479, 18.655], [0.476, 5.396, 18.62], [-4.732, 5.408, 18.644], [-0.564, 3.331, 18.608], [-2.648, 9.591, 18.648], [1.539, 7.508, 18.621], [-4.222, 11.662, 19.847], [-0.024, 9.598, 19.796], [-6.323, 7.496, 19.782], [-2.119, 5.407, 19.82], [-6.326, 4.897, 21.087], [-2.157, 2.829, 21.097], [-4.237, 9.045, 21.029], [-0.023, 6.961, 21.027], [-2.135, 10.648, 21.012], [2.076, 8.542, 20.992], [-4.209, 6.434, 21.027], [-0.051, 4.364, 21.042], [-0.033, 1.752, 21.087], [-4.208, 3.861, 21.063], [2.073, 5.898, 21.086], [-2.127, 8.026, 21.005]]}}], "notes_on_the_results": {"notes": ["in cell 1 the two interfaces together are rich in the semiconductor's anions, as the search could choose among a face's endings and add atoms; a real contact with fewer to draw on could have another barrier", "the search could add or remove atoms at the chemical potentials given, as if from a reservoir, and the interface energy includes what that gained; had the two crystals been their only source, with pure elements left over, the same cells would give 1.52 J/m², or less if those elements reacted in turn"]}, "run_times": ["structure search with the learned potential PET-MAD (169 atoms): 1,210 s on 16 vCPUs (AMD EPYC).", "r²SCAN relaxation in our DFT code (169 atoms): 436 s on 16 vCPUs (AMD EPYC).", "r²SCAN single point in our DFT code (169 atoms): 825 s on 60 vCPUs (Intel Xeon)."]}